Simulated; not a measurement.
{"formula": "Ga2AlCrS6", "space_group": "C2/c", "property": "band gap and magnetic moments under pressure", "method": {"name": "r²SCAN, from cells of slightly less and more volume with the shape and atoms relaxed, at 0 K", "program": "dft", "known_error": "In our tests of r²SCAN on nine mostly stiff crystals without moments, the gap's dE/d ln V was on average 1.0 eV from the measured one and its dE/dP 7 meV per GPa, though a soft crystal's error per GPa can be many times that, and those tests say nothing of a magnet's slopes."}, "notes": ["The remaining notes are on the crystal's structure and ground state.", "r²SCAN can choose the wrong magnetic order, or give one to a crystal that really has none."], "caution": "Some of these results are doubtful; see the notes after them.", "values": {"gap_slope_with_pressure_meV_per_GPa": null, "gap_slope_with_log_volume_eV": null, "least_direct_gap_slope_with_log_volume_eV": null, "log_moment_slope_with_log_volume": 0.35, "hydrostatic_bulk_modulus_GPa": 84.5}, "structure": {"cell": {"a": 11.611, "b": 10.672, "c": 6.2, "beta": 100.48}, "sites": [["Ga", "8f", 0.1836, 0.0939, 0.3001], ["Al", "4e", 0, 0.7604, 0.25], ["Cr", "4e", 0, 0.4113, 0.25], ["S", "8f", 0.1099, 0.413, 0.6221], ["S", "8f", 0.1199, 0.2649, 0.1018], ["S", "8f", 0.1282, 0.0893, 0.63]], "relaxed_in": "r²SCAN", "starting_structure": "a calculated one from the Alexandria database"}, "ground_state": {"method": "r²SCAN", "program": "dft", "energy_above_hull_meV_per_atom": 40, "band_gap_eV": 1.56, "magnetic_order": "antiferromagnetic"}, "notes_on_the_results": {"notes": ["With 2% less and more volume (steps of 0.02 in ln V), and the shape and atoms relaxed, in the same magnetic order, the pressure changes by +1.76 and −1.62 GPa, which is a bulk modulus of 84.5 GPa. Each 1% of volume changes a by 0.39%, b by 0.33% and c by 0.29%, and the angles too.", "The r²SCAN gap changes by +29 meV when squeezed and by −54 meV when stretched. Those make no single slope. The squeezed side alone gives a dE/d ln V of −1.45 eV and the stretched side −2.72, and neither counts as a result.", "The least direct gap changes by +17 meV when squeezed and by −45 meV when stretched. Those make no single slope. The squeezed side alone gives a dE/d ln V of −0.84 eV and the stretched side −2.23, and neither counts as a result.", "The integral of the spin density's size, which is 0.35 μB per atom, changes by −0.69% when squeezed and by +0.72% when stretched, so d ln m/d ln V is 0.35.", "The remaining notes are on the crystal's structure and ground state.", "Without a U, the gap in r²SCAN of a compound with moments on an open d shell can be several times too narrow."]}, "run_times": {"this_property": ["r²SCAN relaxation in a fixed cell, 7 runs (40 atoms, 54 k-points, spin-polarised): from 41 s (2 steps) to 66 s (5 steps) on 16 vCPUs (AMD EPYC), summing to 6.2 min.", "r²SCAN single point with band energies, 3 runs (40 atoms, 54 k-points, bands at 24 k-points, spin-polarised): 37 to 39 s each on 16 vCPUs (AMD EPYC), summing to 1.9 min.", "Together these used 2.2 vCPU-hours."]}}